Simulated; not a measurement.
{"material": "Fm-3m ZrC(100) on I4/mcm W₂B(211)", "family": "joints between two conductors", "design": {"substrate": "W2B", "film": "ZrC", "fit": 1}, "method": "One abrupt interface between two stoichiometric slabs in vacuum, at 0 K, with the film strained to the substrate. Indices are on the axes of each space group's standard setting. Each crystal was relaxed beforehand in r²SCAN+rVV10 in VASP. The learned potential PET-MAD ranked its faces and endings, and with D3 chose the arrangement, and but for magnetic metals and some other magnets set the film's thinning and inner displacements and each slab's far face, which DFT holds as they are. r²SCAN+rVV10 in our DFT code (PAW, 480 eV, dipole correction) relaxed up to 6 Å on each side of the interface, and the same atoms of each slab alone, for up to three pairs of endings. The values are those of the pair with the highest work of separation less the cost of its two cuts, which is the potential's less what the bare slabs gain in DFT.", "check_against_measurements": {"summary": "The works were compared with published values for 30 pairs. The 6 pairs of solid elements, whose values rest on estimated surface energies, were 0.27 J/m² off (root mean square), but the 24 of a metal on a carbide, nitride or boride, mostly measured as liquid drops and then raised by 28% (the median by which the solid metals' calculated surface energies exceed their liquids' measured surface tensions), were 1.3 J/m² too high on average, and their differences hardly beat predicting none (1.15 against 1.26 J/m²). The work functions of 41 faces, nearly all of elements, were 0.31 eV off, and 0.11 eV too low on average. Works between other compounds, and the distance, are unchecked. About a fifth of the library was added after this comparison: most of its magnets, ordered alloys and semimetals, every crystal of over 24 atoms, and those with Pr, Nd or a noble gas.", "properties": {"work of separation": {"bar": "missed, with an error in a change of 1.18 J/m², against a bar of 0.45 and 1.44 for predicting no change", "least_change_taken_as_resolved": "1.45 J/m²"}, "contact potential": {"bar": "missed, with an error in a change of 0.41 eV, against a bar of 0.30 and 0.82 for predicting no change", "least_change_taken_as_resolved": "0.45 eV"}}}, "warnings": ["Nothing tests whether the two crystals would react, or whether this interface could be grown. Other faces, endings or oxygen contents can give very different values."], "substrate": {"formula": "W2B", "space_group": "I4/mcm", "lattice_lengths_A": [5.542, 5.542, 4.753], "face": "(211)", "cells_in_the_ending": 1, "outer_planes_before_relaxing": "WB, W₂ at 0.5 Å, WB at 1.0 Å, WB at 2.3 Å", "bare_work_function_eV": 4.89}, "film": {"formula": "ZrC", "space_group": "Fm-3m", "lattice_lengths_A": [4.705, 4.705, 4.705], "face": "(100)", "cells_in_the_ending": 1, "outer_planes_before_relaxing": "ZrC, ZrC at 2.4 Å", "note": "The lattice lengths are the unstrained crystal's, and the bare levels the strained film's.", "bare_work_function_eV": 4.1}, "fit": "9 cells of ZrC(100) on 3 of W₂B(211), with [001] along [1-1-1], in 99.6 Å² and 198 atoms; the film is strained by +2.8% and −2.7% in the plane and +0.2% along its normal", "values": {"work_of_separation_J_per_m2": 3.47, "shortest_distance_across_A": 1.63, "contact_potential_eV": -0.79}, "standard_errors": {}, "definitions": {"work_of_separation_J_per_m2": "The energy to part the interface into two relaxed slabs, with the film still strained.", "shortest_distance_across_A": "The shortest distance between an atom of the substrate and one of the film.", "contact_potential_eV": "The film's work function less the substrate's, on the bare faces that join."}, "search": ["the learned potential PET-MAD, with D3's dispersion, relaxed 32 placings, and has a work of separation of 4.06 J/m² for this one", "W₂B ends, before relaxing and in one cell of its face, in WB, W₂ at 0.5 Å, WB at 1.0 Å, WB at 2.3 Å", "ZrC ends, before relaxing and in one cell of its face, in ZrC, ZrC at 2.4 Å"], "other_endings": [], "bonding": "shortest distance across 1.63 Å (C–B, the film's atom first); contacts within 1.17 times their covalent radii and 0.7 Å of both atoms' shortest: C–B 2.0 per nm² at 1.63–1.66 Å, C–W 14.0 per nm² at 2.17–2.44 Å, Zr–B 2.0 per nm² at 2.30–2.79 Å, Zr–W 12.0 per nm² at 2.71–3.11 Å", "structure": {"cell_A": [[4.583, 0.0, 0.0], [1.927, 21.742, 0.0], [0.0, 0.0, 38.4]], "symbols": "B W W W W B B W W W W B B W W W W B B W W W W B B W W W W B B W W W W B B W W W W B B W W W W B B W W W W B B W W W W B B W W W W B B W W W W B B W W W W B B W W W W B B W W W W B B W W W W B B W W W W B B W W W W B Zr C Zr C Zr C Zr C Zr C Zr C Zr C Zr C Zr C Zr C Zr C Zr C Zr C Zr C Zr C Zr C Zr C Zr C Zr C Zr C Zr C Zr C Zr C Zr C Zr C Zr C Zr C Zr C Zr C Zr C Zr C Zr C Zr C Zr C Zr C Zr C Zr C Zr C Zr C Zr C Zr C Zr C Zr C Zr C Zr C", "substrate_atoms": 108, "positions_from_the_learned_potential_A": [[0.94, 3.39, 7.64], [3.34, 6.94, 7.86], [3.22, 3.9, 7.98], [2.1, 1.4, 8.11], [1.0, 5.61, 8.32], [4.47, 2.01, 8.06], [4.88, 21.63, 9.77], [0.88, 3.41, 9.93], [0.7, 0.42, 10.14], [3.28, 5.15, 10.2], [3.14, 2.18, 10.49], [1.02, 5.7, 10.67], [4.22, 3.79, 11.92], [2.12, 7.22, 12.06], [1.98, 4.21, 12.38], [0.79, 1.82, 12.43], [4.4, 6.05, 12.78], [3.08, 2.15, 12.95], [1.85, 0.45, 14.05], [4.23, 3.8, 14.23], [4.13, 0.78, 14.57], [2.03, 5.65, 14.63], [1.91, 2.64, 14.94], [4.34, 6.04, 15.13], [3.02, 4.25, 16.28], [1.77, 0.41, 16.43], [0.74, 4.67, 16.76], [4.14, 2.23, 16.76], [3.17, 6.49, 17.19], [1.88, 2.68, 17.28], [0.56, 0.83, 18.43], [2.91, 4.33, 18.65], [2.95, 1.42, 18.97], [0.84, 5.98, 18.99], [0.57, 3.05, 19.21], [3.3, 6.74, 19.73], [4.64, 10.64, 7.64], [2.46, 14.19, 7.86], [2.34, 11.15, 7.98], [1.22, 8.65, 8.11], [4.7, 12.86, 8.32], [3.58, 9.26, 8.06], [2.06, 7.13, 9.77], [4.57, 10.66, 9.93], [4.4, 7.67, 10.14], [2.39, 12.4, 10.2], [2.26, 9.43, 10.49], [4.71, 12.94, 10.67], [3.34, 11.03, 11.92], [5.82, 14.46, 12.06], [1.09, 11.46, 12.38], [4.49, 9.06, 12.43], [3.51, 13.3, 12.78], [2.2, 9.4, 12.95], [0.96, 7.69, 14.05], [3.35, 11.04, 14.23], [3.26, 8.04, 14.58], [1.18, 12.9, 14.62], [1.06, 9.88, 14.93], [3.5, 13.31, 15.1], [2.19, 11.41, 16.29], [0.92, 7.66, 16.46], [4.52, 11.89, 16.75], [3.39, 9.43, 16.82], [2.27, 13.67, 17.12], [1.18, 9.96, 17.2], [4.25, 7.98, 18.63], [2.32, 11.48, 18.63], [1.99, 8.53, 18.96], [4.48, 13.16, 19.07], [4.6, 10.26, 19.17], [2.2, 13.71, 19.44], [3.75, 17.89, 7.64], [6.15, 21.43, 7.86], [6.04, 18.4, 7.98], [4.92, 15.9, 8.11], [3.82, 20.1, 8.32], [2.7, 16.5, 8.06], [5.76, 14.38, 9.77], [3.69, 17.91, 9.93], [3.51, 14.92, 10.14], [6.09, 19.65, 10.2], [5.96, 16.67, 10.49], [3.83, 20.19, 10.67], [2.45, 18.28, 11.92], [4.93, 21.71, 12.06], [4.79, 18.71, 12.38], [3.6, 16.31, 12.43], [2.62, 20.55, 12.78], [5.89, 16.65, 12.95], [4.66, 14.94, 14.05], [2.46, 18.29, 14.23], [2.37, 15.32, 14.61], [4.86, 20.1, 14.66], [4.74, 17.15, 14.99], [2.62, 20.54, 15.11], [5.83, 18.67, 16.46], [4.59, 14.9, 16.48], [3.56, 19.18, 16.93], [2.45, 16.72, 16.87], [5.96, 20.94, 17.1], [4.81, 17.26, 17.35], [3.34, 15.11, 18.58], [5.83, 18.88, 19.19], [5.65, 15.67, 18.92], [3.61, 20.79, 19.19], [3.53, 17.28, 19.36], [5.97, 21.22, 19.18], [3.51, 19.04, 30.69], [5.81, 19.04, 30.76], [5.81, 19.05, 28.39], [3.51, 19.04, 28.43], [3.52, 19.04, 26.07], [5.81, 19.04, 26.07], [5.82, 19.06, 23.79], [3.53, 19.06, 23.79], [3.54, 19.09, 21.58], [5.83, 19.05, 21.4], [5.77, 21.46, 30.69], [3.48, 21.46, 30.76], [3.47, 21.46, 28.39], [5.77, 21.46, 28.43], [5.77, 21.46, 26.07], [3.48, 21.46, 26.07], [3.5, 21.44, 23.77], [5.8, 21.47, 23.75], [5.83, 21.35, 21.47], [3.53, 21.38, 21.37], [3.76, 4.55, 30.69], [1.47, 4.55, 30.76], [1.47, 4.55, 28.39], [3.76, 4.55, 28.43], [3.76, 4.55, 26.07], [1.47, 4.55, 26.07], [1.48, 4.53, 23.82], [3.78, 4.52, 23.67], [3.8, 4.58, 21.39], [1.54, 4.51, 20.59], [1.51, 2.13, 30.69], [3.8, 2.13, 30.76], [3.8, 2.13, 28.39], [1.51, 2.13, 28.43], [1.51, 2.13, 26.07], [3.8, 2.13, 26.07], [3.84, 2.13, 23.77], [1.54, 2.14, 23.72], [1.61, 1.95, 21.51], [3.91, 2.08, 20.94], [3.68, 9.38, 30.69], [1.39, 9.38, 30.76], [1.39, 9.38, 28.39], [3.68, 9.38, 28.43], [3.68, 9.38, 26.07], [1.39, 9.38, 26.07], [1.34, 9.4, 23.75], [3.64, 9.41, 23.7], [3.58, 9.24, 21.49], [1.28, 9.31, 21.05], [1.43, 6.96, 30.69], [3.72, 6.96, 30.76], [3.72, 6.97, 28.39], [1.43, 6.96, 28.43], [1.43, 6.96, 26.07], [3.72, 6.96, 26.07], [3.71, 6.92, 23.76], [1.42, 6.95, 23.74], [1.41, 6.96, 21.52], [3.68, 6.87, 21.37], [3.6, 14.21, 30.69], [1.31, 14.21, 30.76], [1.3, 14.21, 28.39], [3.6, 14.21, 28.43], [3.6, 14.21, 26.07], [1.31, 14.21, 26.07], [1.29, 14.22, 23.77], [3.59, 14.2, 23.59], [3.55, 14.57, 21.3], [1.26, 14.22, 20.71], [1.34, 11.79, 30.69], [3.64, 11.79, 30.76], [3.64, 11.8, 28.39], [1.34, 11.79, 28.43], [1.35, 11.8, 26.07], [3.64, 11.8, 26.07], [3.61, 11.82, 23.78], [1.32, 11.82, 23.63], [1.31, 11.79, 21.35], [3.59, 11.6, 20.58], [5.85, 16.63, 30.69], [3.56, 16.63, 30.76], [3.56, 16.63, 28.39], [5.85, 16.63, 28.43], [5.85, 16.63, 26.07], [3.56, 16.63, 26.07], [3.55, 16.64, 23.77], [5.84, 16.62, 23.75], [5.83, 16.83, 21.51], [3.53, 16.79, 21.44]], "relaxed_positions_A": [[0.94, 3.39, 7.64], [3.34, 6.94, 7.86], [3.22, 3.9, 7.98], [2.1, 1.4, 8.11], [1.0, 5.61, 8.32], [4.47, 2.01, 8.06], [4.88, 21.63, 9.77], [0.88, 3.41, 9.93], [0.7, 0.42, 10.14], [3.28, 5.15, 10.2], [3.14, 2.18, 10.49], [1.02, 5.7, 10.67], [4.22, 3.79, 11.92], [2.12, 7.22, 12.06], [1.98, 4.21, 12.38], [0.79, 1.82, 12.43], [4.4, 6.05, 12.78], [3.08, 2.15, 12.95], [1.85, 0.45, 14.05], [4.23, 3.8, 14.23], [4.14, 0.76, 14.56], [2.01, 5.65, 14.63], [1.91, 2.63, 14.96], [4.29, 5.99, 15.16], [3.03, 4.27, 16.25], [1.74, 0.4, 16.42], [0.73, 4.62, 16.78], [4.11, 2.22, 16.76], [3.16, 6.48, 17.22], [1.84, 2.63, 17.3], [0.52, 0.82, 18.45], [2.89, 4.27, 18.62], [2.91, 1.39, 18.98], [0.82, 5.97, 18.98], [0.54, 3.0, 19.25], [3.39, 6.85, 19.84], [4.64, 10.64, 7.64], [2.46, 14.19, 7.86], [2.34, 11.15, 7.98], [1.22, 8.65, 8.11], [4.7, 12.86, 8.32], [3.58, 9.26, 8.06], [2.06, 7.13, 9.77], [4.57, 10.66, 9.93], [4.4, 7.67, 10.14], [2.39, 12.4, 10.2], [2.26, 9.43, 10.49], [4.71, 12.94, 10.67], [3.34, 11.03, 11.92], [5.82, 14.46, 12.06], [1.09, 11.46, 12.38], [4.49, 9.06, 12.43], [3.51, 13.3, 12.78], [2.2, 9.4, 12.95], [0.96, 7.69, 14.05], [3.35, 11.04, 14.23], [3.27, 8.03, 14.58], [1.15, 12.89, 14.62], [1.06, 9.87, 14.95], [3.45, 13.25, 15.14], [2.2, 11.43, 16.28], [0.91, 7.63, 16.45], [4.52, 11.88, 16.76], [3.39, 9.43, 16.85], [2.27, 13.67, 17.14], [1.15, 9.91, 17.23], [4.3, 8.0, 18.59], [2.31, 11.47, 18.62], [2.01, 8.51, 18.93], [4.48, 13.15, 19.1], [4.61, 10.24, 19.23], [2.18, 13.7, 19.46], [3.75, 17.89, 7.64], [6.15, 21.43, 7.86], [6.04, 18.4, 7.98], [4.92, 15.9, 8.11], [3.82, 20.1, 8.32], [2.7, 16.5, 8.06], [5.76, 14.38, 9.77], [3.69, 17.91, 9.93], [3.51, 14.92, 10.14], [6.09, 19.65, 10.2], [5.96, 16.67, 10.49], [3.83, 20.19, 10.67], [2.45, 18.28, 11.92], [4.93, 21.71, 12.06], [4.79, 18.71, 12.38], [3.6, 16.31, 12.43], [2.62, 20.55, 12.78], [5.89, 16.65, 12.95], [4.66, 14.94, 14.05], [2.46, 18.29, 14.23], [2.38, 15.28, 14.59], [4.83, 20.1, 14.66], [4.75, 17.13, 15.01], [2.58, 20.49, 15.13], [5.85, 18.67, 16.43], [4.57, 14.88, 16.47], [3.58, 19.14, 16.92], [2.45, 16.72, 16.87], [5.95, 20.91, 17.1], [4.82, 17.23, 17.36], [3.35, 15.14, 18.58], [5.82, 18.91, 19.24], [5.67, 15.68, 18.91], [3.62, 20.76, 19.18], [3.51, 17.29, 19.35], [5.95, 21.19, 19.19], [3.49, 19.06, 30.74], [5.79, 19.06, 30.82], [5.79, 19.07, 28.45], [3.49, 19.06, 28.49], [3.5, 19.07, 26.13], [5.79, 19.07, 26.13], [5.8, 19.09, 23.83], [3.51, 19.08, 23.84], [3.53, 19.1, 21.61], [5.82, 19.08, 21.44], [5.74, 21.48, 30.74], [3.46, 21.48, 30.82], [3.45, 21.48, 28.45], [5.74, 21.48, 28.49], [5.75, 21.48, 26.13], [3.46, 21.48, 26.13], [3.49, 21.47, 23.8], [5.78, 21.5, 23.79], [5.82, 21.37, 21.48], [3.52, 21.41, 21.41], [3.74, 4.57, 30.74], [1.45, 4.57, 30.82], [1.45, 4.57, 28.45], [3.74, 4.57, 28.49], [3.74, 4.57, 26.13], [1.45, 4.57, 26.13], [1.46, 4.55, 23.87], [3.76, 4.54, 23.7], [3.79, 4.61, 21.38], [1.54, 4.53, 20.57], [1.49, 2.15, 30.74], [3.78, 2.15, 30.82], [3.78, 2.16, 28.45], [1.49, 2.15, 28.49], [1.49, 2.15, 26.13], [3.78, 2.15, 26.13], [3.81, 2.16, 23.84], [1.52, 2.18, 23.76], [1.62, 2.01, 21.54], [3.9, 2.11, 20.95], [3.66, 9.4, 30.74], [1.37, 9.4, 30.82], [1.36, 9.4, 28.45], [3.66, 9.4, 28.49], [3.66, 9.4, 26.13], [1.37, 9.4, 26.13], [1.32, 9.43, 23.81], [3.61, 9.43, 23.75], [3.51, 9.29, 21.53], [1.22, 9.33, 21.09], [1.4, 6.98, 30.74], [3.7, 6.98, 30.82], [3.7, 6.99, 28.45], [1.41, 6.98, 28.49], [1.41, 6.99, 26.13], [3.7, 6.99, 26.13], [3.67, 6.94, 23.77], [1.38, 6.96, 23.77], [1.34, 7.01, 21.51], [3.62, 6.93, 21.45], [3.57, 14.23, 30.74], [1.29, 14.23, 30.82], [1.28, 14.24, 28.45], [3.58, 14.23, 28.49], [3.58, 14.23, 26.13], [1.29, 14.23, 26.13], [1.28, 14.23, 23.82], [3.57, 14.22, 23.63], [3.54, 14.6, 21.31], [1.26, 14.26, 20.72], [1.32, 11.82, 30.74], [3.62, 11.82, 30.82], [3.62, 11.82, 28.45], [1.32, 11.82, 28.49], [1.33, 11.82, 26.13], [3.62, 11.82, 26.13], [3.6, 11.83, 23.83], [1.31, 11.84, 23.67], [1.28, 11.79, 21.35], [3.57, 11.61, 20.61], [5.83, 16.65, 30.74], [3.54, 16.65, 30.82], [3.53, 16.65, 28.45], [5.83, 16.65, 28.49], [5.83, 16.65, 26.13], [3.54, 16.65, 26.13], [3.54, 16.67, 23.79], [5.83, 16.63, 23.78], [5.82, 16.85, 21.53], [3.52, 16.82, 21.47]], "largest_force_eV_per_A": 0.067}, "run_times": ["structure search with the learned potential PET-MAD and D3 (198 atoms): 272 s on 16 vCPUs (AMD EPYC).", "r²SCAN+rVV10 relaxation of a slab in our DFT code, 3 runs (90 to 198 atoms): 171 to 1,033 s each on 16 vCPUs (Intel Xeon).", "r²SCAN+rVV10 single point of a slab in our DFT code (198 atoms): 491 s on 60 vCPUs (Intel Xeon).", "r²SCAN+rVV10 single point of a slab in our DFT code, 2 runs (90 to 108 atoms): 81 to 184 s each on 16 vCPUs (Intel Xeon)."]}